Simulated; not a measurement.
{"formula": "Bi2Ga4O9", "space_group": "Pbam", "property": "the elastic constants, and the bulk, shear and Young's moduli", "method": {"name": "small strains, starting from the crystal as relaxed in rVV10", "program": "VASP 6.6.1", "run_in": "rVV10", "as_run": ["VASP strained the relaxed crystal, in rVV10."], "in_general": "The cell is strained slightly along each independent direction, its atoms are relaxed, and the elastic constants are read from the stresses, in the ground state's own method and magnetic order. The moduli are Hill's means for a dense polycrystal at 0 K. They say how a perfect crystal gives at first, and nothing of when it yields or breaks. Our DFT code, VASP or ABINIT gives the forces and stresses, and our own scripts fit the constants to them. Outside our DFT code they also relax the atoms, and they correct VASP's stress for its cutoff."}, "notes": ["VASP strained the relaxed crystal, in rVV10."], "structure": {"cell": {"a": 8.01, "b": 8.484, "c": 6.022}, "sites": [["Bi", "4g", 0.1704, 0.3277, 0], ["Ga", "4e", 0, 0, 0.2578], ["Ga", "4h", 0.1481, 0.6646, 0.5], ["O", "2d", 0, 0.5, 0.5], ["O", "4g", 0.1508, 0.0662, 0], ["O", "4h", 0.1316, 0.0931, 0.5], ["O", "8i", 0.1278, 0.7911, 0.2413]], "relaxed_in": "rVV10", "starting_structure": "a measured one from the Crystallography Open Database"}, "values": {"bulk_modulus_in_GPa": 90, "shear_modulus_in_GPa": 49, "Young's_modulus_in_GPa": 124}, "notes_on_the_results": {"notes": ["Elastic constants in GPa (atoms relaxed under strains of about 1%, x along a and y in the plane of a and b): C₁₁ = 118, C₁₂ = 68.3, C₁₃ = 53.6, C₂₂ = 143, C₂₃ = 61.4, C₃₃ = 192, C₄₄ = 57.7, C₅₅ = 40.5, C₆₆ = 66.2.", "A polycrystal, by Hill's mean: bulk modulus 89.8 GPa, shear modulus 48.8 GPa, Young's modulus 124 GPa, Poisson's ratio 0.27."]}, "run_times": {"this_calculation": ["The learned potential PET-OMat, finite-difference Hessian to precondition DFT's relaxation, 7 runs (30 atoms): 10 to 15 s each on 4 vCPUs (AMD EPYC), summing to 99 s.", "VASP, rVV10 relaxation in a fixed cell for the elastic constants, 7 runs (30 atoms, 54 k-points): from 7.0 min (3 steps) to 37 min (5 steps) on 32 vCPUs, summing to 1.7 h.", "Together these used 55 vCPU-hours."]}}